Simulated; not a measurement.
{"formula": "LaZr2F11", "space_group": "Ibam", "property": "large polarons", "method": {"name": "r²SCAN, by Fröhlich's model and Feynman's solution of it, from the band masses, the Born charges and the vibrations at Γ", "program": "dft", "known_error": "In our tests on six simple semiconductors and halides, the electrons' coupling lay within 20% of the value that follows from measurements in five (listed by Devreese, arXiv:cond-mat/0004497) and was half of it in CuCl (whose measured phonon we took from memory), and holes, edges of d or f bands and compounds of Pb, Bi or Po weren't tested."}, "notes": ["Masses are in electron masses, at the polar phonons' energy from each band edge, and α is the Fröhlich coupling. The model leaves out short-range forces, which can trap a carrier whatever its α.", "Here k is in the reciprocal vectors of the cell that is given.", "The remaining notes are on the crystal's structure and ground state.", "The gap of a halide in r²SCAN is typically 25 to 35% too narrow, by our tests."], "structure": {"cell": {"a": 7.811, "b": 10.144, "c": 11.139}, "sites": [["La", "4a", 0, 0, 0.25], ["Zr", "8j", 0.1317, 0.3195, 0], ["F", "4d", 0.5, 0, 0], ["F", "8j", 0.1306, 0.7197, 0], ["F", "16k", 0.1027, 0.1869, 0.1353], ["F", "16k", 0.2371, 0.0772, 0.3725]], "relaxed_in": "r²SCAN", "starting_structure": "a calculated one from the Materials Project"}, "values": {"electron_frohlich_coupling": 10.4, "electron_polaron_binding_meV": null, "electron_polaron_mass_m_e": null, "hole_frohlich_coupling": 13.9, "hole_polaron_binding_meV": null, "hole_polaron_mass_m_e": null, "mean_longitudinal_polar_phonon_meV": 57}, "ground_state": {"method": "r²SCAN", "program": "dft", "energy_above_hull_meV_per_atom": 11, "magnetic_order": "none"}, "notes_on_the_results": {"notes": ["ε∞ is 2.33 and ε₀ is 8.52, and 1/ε∞ − 1/ε₀, as a mean over directions, is 0.311. The longitudinal polar modes that screen most lie between 28 and 78 meV.", "Electrons, at Γ: the conductivity mass is 3.4, and α uses ⟨√m⟩² = 4.3. Summed over the polar modes, α is 10.42, and with a mean phonon of 56 meV the length √(ħ/2mω) is 4.0 Å. The polaron is bound by 805 meV, and its mass is 970. With the band's anisotropy, the coupling adds to the polaron's mass, to first order, as α = 13.94 would in a round band. By direction and band, the masses run from about 1.9 to 70 or more, so one mass stands for them only roughly. The polaron's binding and mass count as no value, since so strongly coupled a carrier may well trap itself and hop, which a large polaron's model doesn't describe. Many carriers would lie further from the edge than the band was followed, so the conductivity mass and the polaron's mass are rough. At the zone-boundary point k = (0, 0, 1) the conduction bands are within 0.02 eV of this edge, which a parabola with that conductivity mass wouldn't be, so the electrons' values are rough.", "Holes, at the zone-boundary point k = (0, 0, 1): the conductivity mass is 8.7, and α uses ⟨√m⟩² = 7.9. Summed over the polar modes, α is 13.88, and with a mean phonon of 57 meV the length √(ħ/2mω) is 2.9 Å. The polaron is bound by 1320 meV, and its mass is 5800. With the band's anisotropy, the coupling adds to the polaron's mass, to first order, as α = 15.88 would in a round band. By direction and band, the masses run from about 2.6 to 15 or more, so one mass stands for them only roughly. The polaron's binding and mass count as no value, since so strongly coupled a carrier may well trap itself and hop, which a large polaron's model doesn't describe. Many carriers would lie further from the edge than the band was followed, so the conductivity mass and the polaron's mass are rough.", "Each band within 0.12 eV of an edge is calculated out to 0.4 Å⁻¹ from it, and interpolated smoothly between the calculated directions. The conductivity mass is from the carriers' mean squared speed in those bands, by Boltzmann's weights. Their kT is set to two fifths of the phonons' energy, so that a parabolic band's current would be carried at that energy.", "For the coupling and the range of masses, a band is taken as a parabola in each direction, which understates α and the polaron's mass where it flattens further out. Where it doesn't reach the phonons' energy, the parabola is fitted where it comes nearest to that, and is rough. In the coupling, a split-off band counts by its Boltzmann factor at 300 K, or is left out if it's over 0.04 eV away and flat in some direction. A polaron's mass is the conductivity mass times the factor that Feynman's whole solution gives for the ellipsoid that best fits its band."]}, "run_times": {"this_property": ["r²SCAN DFPT Γ-point phonons, permittivity and Born charges with their ground state (28 atoms, 3×3×3 k-mesh, further k-points of its own for the field's response): 66 s on 16 vCPUs (AMD EPYC).", "r²SCAN single point with band energies, 2 runs (28 atoms, 3×3×3 k-mesh, bands at 56 k-points): 11 to 16 s each on 16 vCPUs (AMD EPYC).", "Together these used 25 vCPU-minutes."]}}